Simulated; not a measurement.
{"property": "core-level binding energies and their shifts (XPS)", "surface": "bare NiSi(010), in the setting Pnma, whose b is the shortest axis", "species": "MeSH (methanethiol), after a reaction on the surface. It is split into CH3S (bonded to the surface's Si) and H (bonded to the surface's Si). Within the adsorbate 1 S–H bond opened.", "structure_from": "r²SCAN+rVV10 in our DFT code relaxed it, after a search with a learned potential. That search was for the whole adsorbate and met this product on the way, so other products may lie lower, and the barrier to it wasn't calculated. In that functional it lies at -2.26 eV from the clean slab and the free adsorbate.", "series": ["Core levels of the products of the adsorption of H2S and the thiols, RSH, on bare NiSi(010), in the setting Pnma, whose b is the shortest axis, changing the group R", "Core levels of the products of the adsorption of MeSH on bare silicides and aluminides, changing the compound"], "slab": "The slab was cut from the bulk crystal, with 5 atomic layers. The lowest 2 are held at the bulk's places. Here its cell has 40 Ni, 40 Si, C, S and 4 H in all, on 1.13 nm², which makes 0.89 of the added species per nm². This five-layer slab takes a (1×2) distortion of up to 0.5 Å, which is calculated and not a measured one, and an adsorbate can change it. The clean face is metastable, as a rearranged form of a slab of 80 atoms lies about 0.1 eV lower in r²SCAN+rVV10.", "definition": "A binding energy is the energy that takes one electron out of that atom's core shell, with the other electrons relaxed and the nuclei held, as in the main line of an X-ray photoelectron spectrum (XPS). It counts from the Fermi level. For a shift from a gas, the clean face's work function is added. A shift is this line less the other, so that a positive one is a higher binding energy. Its initial-state part is the change in the depth of the shell's Kohn–Sham level without a hole, and its final-state part is the rest, which is negative where the hole is better screened. Satellites, multiplets and vibrations are left out.", "method": "Plane-wave PAW DFT in VASP 6.6.1, in r²SCAN, RPBE and PBEsol, all on that one structure, with a cutoff of 450 eV, real-space projectors, Gaussian smearing of 0.15 eV, a shifted 3×3 mesh, and the Coulomb kernel cut off across the vacuum. The PAW files are Ni, Si_GW, C, S_GW and H. Each energy is the difference of two self-consistent total energies, with and without the hole (ΔSCF). The hole is spherical and has no spin, and the rest of the core is frozen. The runs have no spin. The electron goes to the Fermi level. Our own classical correction, for a charge and its mirror image with the calculated dipole, takes out the repulsion of the hole's periodic images. Charges are Bader's, from critic2, and count the hole's own. They're only a rough guide to a shift, since a hole makes its atom's basin swell, and the border between two atoms of one element moves easily. So a species' gain of Bader electrons overstates what the hole draws from the slab, most of all where its atom is bonded to the surface. A bond here is a distance within about 0.4 Å of the sum of two covalent radii.", "scale": "The calculation gives only differences, so each functional is made to match one measured line of each element, which no shift depends on: S 2p3/2 at 170.2 eV in H2S gas (as given by Jolly, 1980); C 1s at 290.84 eV in CH4 gas (as given by Wang and Chong, 2025); Si 2p3/2 at 107.1 eV in SiH4 gas (our estimate from the 107.3 eV that Ozaki et al., 2016 give for Si 2p, which we take for the doublet's centre); Ni 2p3/2 at 852.8 eV from the Fermi level in NiAl (as given by Hsu et al., 1988).", "known_errors": "Our lab check was on faces of metals, clean and with atoms or small molecules. r²SCAN missed 19 measured shifts of the substrate's own top atoms by 0.07 eV on average, or 20% of their mean size (RPBE by 0.06 eV and PBEsol by 0.06 eV), and by 0.1 at most, and had the right sign in 15 of the 15 of 0.2 eV or more. It missed 34 binding energies by 0.20 eV on average, or 0.05% (RPBE by 0.26 eV and PBEsol by 0.27 eV), and by 0.7 at most. In a change of those from one species or surface to another it missed by 0.29 eV, or 23% of the changes' mean size. That met our own marks. It had no case like this one, with such a species on this sort of substrate, so these values' errors may be larger. The scale of Ni is set in a metallic crystal, and carries over to other materials less well. On such scales r²SCAN's binding energies of gases were off from measurements by -0.1 to +0.1 eV for Sn, -1.2 to -0.3 eV for Ti, -1.1 to -0.3 eV for Cr, +0.3 to +0.4 eV for Fe and +0.2 to +0.9 eV for Co (at most 0.3%), and no other element was tested. A distance between such a line and another element's has that error too, and shifts between like compounds should be surer. On the molecules by which we chose the PAW files, r²SCAN's shifts differed on average from those of all-electron PySCF, whose whole core relaxes, by 0.29 eV for S (6%; 6 molecules; 0.05 eV in the final-state part alone), 0.05 eV for C (1%; 10 molecules; 0.03 eV in the final-state part alone), 0.18 eV for Si (7%; 6 molecules; 0.11 eV in the final-state part alone) and 0.08 eV for Ni (8%; 3 molecules; 0.23 eV in the final-state part alone). In tests on Al, Cu or Ru, a line moved by 0.02 eV on average and 0.07 at most with the holes twice as far apart, at the same coverage (6 holes, in PBEsol); by 0.01 eV on average and 0.02 at most with a finer k-mesh (6 holes, in PBEsol); by 0.04 eV on average and 0.14 at most with a cutoff of 600 eV and exact projectors (6 holes, in r²SCAN). At the top of a tall species the holes' distance moved one by 0.11 eV. No thicker slab of a metal was tested. No shift of a surface species from a free molecule was checked against measurements, and such a one also has the error of the face's vacuum level. The lines are for this coverage, and include the field of the species in the other cells. In three PBEsol tests outside metals, a quarter of the coverage moved a line by 0.14 to 0.37 eV, or 14 to 27% of the species' change to the vacuum level. A line also depends on its structure: bonds 0.02 Å shorter moved one molecule's Hf 4f by 0.22 eV.", "substrate": {"about": "Its own lines are of a hole in a supercell of 96 atoms of the bulk crystal, at the slab's calculated lattice. The scales' crystals have lattices of their own, so even a pure metal's line can differ a little from the one that sets its scale.", "binding_energy_eV": {"Ni 2p3/2": {"r²SCAN": 853.74, "RPBE": 853.68, "PBEsol": 853.66}, "Si 2p3/2": {"r²SCAN": 99.57, "RPBE": 99.68, "PBEsol": 99.77}}, "clean_face's_work_function_eV": {"r²SCAN": 4.72, "RPBE": 4.54, "PBEsol": 4.73}, "work_function_with_the_species_in_r²SCAN_eV": 4.28}, "lines": [{"line": "S 2p3/2", "atom": "S1", "which_is": "S in CH3S, bonded to C, and to 2 Si of the surface", "atoms_like_it_with_itself": 1, "bond_lengths_ang": {"C": [1.82], "surface Si": [2.29, 2.33]}, "height_over_the_clean_face's_outermost_heavy_atom_ang": 1.6, "binding_energy_eV": {"r²SCAN": 162.88, "RPBE": 162.86, "PBEsol": 162.9}, "shifts": [{"from": "free MeSH's S bonded to H and C", "eV": {"r²SCAN": -1.85, "RPBE": -2.06, "PBEsol": -1.87}, "initial-state_part_in_r²SCAN_eV": 1.84, "final-state_part_in_r²SCAN_eV": -3.69}], "in_r²SCAN": {"bader_charge_without_and_with_the_hole_e": [-0.71, -0.5], "species'_gain_of_bader_electrons_with_the_hole": 0.57, "correction_for_the_hole's_images_already_included_eV": -0.01}}, {"line": "C 1s", "atom": "C2", "which_is": "C in CH3S, bonded to 3 H and S", "atoms_like_it_with_itself": 1, "bond_lengths_ang": {"H": [1.09, 1.09, 1.09], "S": [1.82]}, "height_over_the_clean_face's_outermost_heavy_atom_ang": 2.8, "binding_energy_eV": {"r²SCAN": 284.94, "RPBE": 284.88, "PBEsol": 284.87}, "shifts": [{"from": "free MeSH's C bonded to 3 H and S", "eV": {"r²SCAN": -1.94, "RPBE": -2.12, "PBEsol": -2.01}, "initial-state_part_in_r²SCAN_eV": 0.97, "final-state_part_in_r²SCAN_eV": -2.91}], "in_r²SCAN": {"bader_charge_without_and_with_the_hole_e": [-0.13, -1.11], "species'_gain_of_bader_electrons_with_the_hole": 0.58, "correction_for_the_hole's_images_already_included_eV": -0.04}}, {"line": "Si 2p3/2", "atom": "Si3", "which_is": "surface Si bonded to 4 Ni, and to S of the species", "atoms_like_it_with_itself": 1, "bond_lengths_ang": {"Ni": [2.27, 2.31, 2.31, 2.35], "species S": [2.33]}, "height_over_the_clean_face's_outermost_heavy_atom_ang": 0.0, "binding_energy_eV": {"r²SCAN": 99.46, "RPBE": 99.54, "PBEsol": 99.66}, "shifts": [{"from": "the substrate's own line", "eV": {"r²SCAN": -0.11, "RPBE": -0.14, "PBEsol": -0.11}, "initial-state_part_in_r²SCAN_eV": 0.02, "final-state_part_in_r²SCAN_eV": -0.13}], "in_r²SCAN": {"bader_charge_without_and_with_the_hole_e": [0.72, -0.1], "correction_for_the_hole's_images_already_included_eV": 0.0}}, {"line": "Si 2p3/2", "atom": "Si4", "which_is": "surface Si bonded to H, 4 Ni and Si", "atoms_like_it_with_itself": 1, "bond_lengths_ang": {"H": [1.5], "Ni": [2.28, 2.33, 2.38, 2.38], "Si": [2.57]}, "height_over_the_clean_face's_outermost_heavy_atom_ang": 0.2, "binding_energy_eV": {"r²SCAN": 99.14, "RPBE": 99.24, "PBEsol": 99.33}, "shifts": [{"from": "the substrate's own line", "eV": {"r²SCAN": -0.43, "RPBE": -0.44, "PBEsol": -0.43}, "initial-state_part_in_r²SCAN_eV": -0.53, "final-state_part_in_r²SCAN_eV": 0.1}], "in_r²SCAN": {"bader_charge_without_and_with_the_hole_e": [0.96, 0.03], "correction_for_the_hole's_images_already_included_eV": 0.0}}, {"line": "Si 2p3/2", "atom": "Si5", "which_is": "surface Si bonded to 4 Ni and Si, and to S of the species", "atoms_like_it_with_itself": 1, "bond_lengths_ang": {"Ni": [2.25, 2.3, 2.37, 2.38], "Si": [2.48], "species S": [2.29]}, "height_over_the_clean_face's_outermost_heavy_atom_ang": 0.0, "binding_energy_eV": {"r²SCAN": 99.56, "RPBE": 99.64, "PBEsol": 99.74}, "shifts": [{"from": "the substrate's own line", "eV": {"r²SCAN": -0.01, "RPBE": -0.04, "PBEsol": -0.02}, "initial-state_part_in_r²SCAN_eV": -0.04, "final-state_part_in_r²SCAN_eV": 0.03}], "in_r²SCAN": {"bader_charge_without_and_with_the_hole_e": [0.72, -0.16], "correction_for_the_hole's_images_already_included_eV": 0.0}}], "agreement_of_the_functionals": {"shifts_whose_sign_they_agree_on": 4, "shifts_whose_sign_they_disagree_on": 0, "other_shifts_within_0.1_eV_of_zero_in_one_or_more": 1, "their_mean_span": "0.09 eV, or 10% of the shifts' mean size"}, "clean_face's_top_atoms'_binding_energies_in_r²SCAN_eV": ["Si bonded to 4 Ni and Si, 0.0 Å deep: 98.99", "Si bonded to 5 Ni, 0.0 Å deep: 99.49", "Si bonded to 6 Ni and Si, 1.7 Å deep: 99.35"], "structure": {"about": "In Å, with z along the outward normal. The atoms with lines are numbered, and the rest of the species and the slab's nearest atoms follow.", "cell_ang": [[10.179, 0.0, 0.0], [0.0, 11.095, 0.0], [0.0, 0.0, 21.0]], "atoms": ["S1 0.00 0.00 0.00", "C2 0.82 -1.16 1.13", "Si3 1.35 1.00 -1.62", "Si4 -3.63 1.02 -1.49", "Si5 -1.03 -1.26 -1.62", "H 0.05 -1.72 1.66", "H 1.45 -1.85 0.54", "H 1.43 -0.59 1.82", "H -3.36 0.42 -0.14", "Ni -2.76 -2.69 -1.71", "Ni -0.31 2.54 -1.72", "Ni -5.36 2.49 -1.70", "Ni -0.23 -3.41 -1.77", "Ni 2.40 -0.42 -3.11", "Ni 2.28 3.10 -1.77", "Ni -2.81 3.18 -1.81", "Ni -0.14 0.22 -3.26", "Ni -2.66 -0.42 -3.11", "Ni -5.20 0.20 -3.08", "Si 0.76 -1.97 -3.18", "Ni 2.31 -2.66 -1.70", "Si -1.82 1.73 -3.17", "Si 3.32 1.74 -3.19", "Si 0.71 3.64 -3.30", "Si -1.82 -3.86 -3.31", "Si -4.40 3.63 -3.31", "Si 1.48 0.78 -4.89", "Si -1.10 -1.00 -4.92", "Si -3.63 0.75 -4.87", "Si 4.03 -1.26 -1.60", "Si -4.32 -1.98 -3.17"]}, "run_times": ["the ground state of a slab in VASP, in PBEsol and then RPBE and then r²SCAN (86 atoms): 1,505 s on 16 vCPUs (AMD EPYC).", "a core hole of a slab in VASP, in PBEsol and then RPBE and then r²SCAN, 5 runs (86 atoms): 1,509 to 1,910 s each on 16 vCPUs (AMD EPYC, Intel Xeon)."]}